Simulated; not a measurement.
{"series": "Core levels after adsorption of SiH2Cl2 on NHx-ended silicon nitride", "what_changes": "its form and face", "about": "These values are gathered from the members' own records, and the series may have further members that aren't given here. A pair of members is compared in the methods that have both. The methods disagree on it if two put it in opposite orders, each by more than any stated margin, and it's otherwise too close to tell if one is within that margin. Signs are counted likewise. A percentage is null where the mean size is within the margin. Agreement between methods doesn't show that they're right.", "quantities": [{"quantity": "Si 2p3/2 binding energy from the clean face's vacuum level, in eV", "methods_and_checks": ["Plane-wave PAW DFT in VASP 6.6.1, as the difference of total energies with and without a core hole, corrected on a surface for the hole's periodic images. Each functional takes the same structure, which r²SCAN+rVV10 in our DFT code relaxed, mostly from a learned potential's proposal. Each element's binding energies are tied to one measured line, so the functionals' agreement on their size shows little, and it's their changes between members that test them. The runs have a frozen core, and on our test molecules r²SCAN's 2p shifts of Al, Si, P and S were on average 6 to 7% larger than all-electron PySCF's, by up to 0.6 eV, and some metals' were off by as large a share or more. A small shift whose initial- and final-state parts nearly cancel can be off by a larger one. A member with unlike atoms of an element gives the sort that its note names. Unless the quantity names an element, that atom can be of another element from one member to the next, as the one that binds comes first. Outside metals each face has its own zero, its vacuum level, so a change of binding energy between faces includes that of their potentials, and spectra wouldn't show it as it stands. Members can differ in their site and coverage, and their own records have the known errors."], "members": [{"member": "β-Si₃N₄(10-10) with 4.5 NH₂ and 4.5 NH per nm²", "note": "2p3/2 of Si in SiH2Cl2, bonded to 2 H and 2 Cl, and to 2 N of the surface; its sort is unchecked against measurements", "r²SCAN": 105.38, "HSE06": 105.48, "PBEsol": 105.23}, {"member": "amorphous Si₃N₄ with 4.3 NH₂ and 4.3 NH per nm²", "note": "2p3/2 of Si in SiH2Cl2, bonded to 2 H and 2 Cl, and to N of the surface; its sort is unchecked against measurements", "r²SCAN": 105.91, "HSE06": 105.97, "PBEsol": 105.74}], "agreement": {"margin": 0.1, "all methods": {"on_each_member's_sign": {"agree": 2, "disagree": 0}, "on_each_pair's_order": {"agree": 1, "disagree": 0}}, "HSE06 against r²SCAN": {"on_each_member's_sign": {"agree": 2, "disagree": 0}, "on_each_pair's_order": {"agree": 1, "disagree": 0}, "mean_difference": 0.08, "mean_absolute_difference_as_percent_of_the_mean_size": 0.1, "mean_absolute_difference_in_changes_between_members_as_percent_of_their_mean_size": 7.5}, "PBEsol against r²SCAN": {"on_each_member's_sign": {"agree": 2, "disagree": 0}, "on_each_pair's_order": {"agree": 1, "disagree": 0}, "mean_difference": -0.16, "mean_absolute_difference_as_percent_of_the_mean_size": 0.2, "mean_absolute_difference_in_changes_between_members_as_percent_of_their_mean_size": 3.8}}}, {"quantity": "shift from free SiH2Cl2's Si bonded to 2 H and 2 Cl, in eV", "methods_and_checks": ["Plane-wave PAW DFT in VASP 6.6.1, as the difference of total energies with and without a core hole, corrected on a surface for the hole's periodic images. Each functional takes the same structure, which r²SCAN+rVV10 in our DFT code relaxed, mostly from a learned potential's proposal. Each element's binding energies are tied to one measured line, so the functionals' agreement on their size shows little, and it's their changes between members that test them. The runs have a frozen core, and on our test molecules r²SCAN's 2p shifts of Al, Si, P and S were on average 6 to 7% larger than all-electron PySCF's, by up to 0.6 eV, and some metals' were off by as large a share or more. A small shift whose initial- and final-state parts nearly cancel can be off by a larger one. A member with unlike atoms of an element gives the sort that its note names. Unless the quantity names an element, that atom can be of another element from one member to the next, as the one that binds comes first. Outside metals each face has its own zero, its vacuum level, so a change of binding energy between faces includes that of their potentials, and spectra wouldn't show it as it stands. Members can differ in their site and coverage, and their own records have the known errors."], "members": [{"member": "β-Si₃N₄(10-10) with 4.5 NH₂ and 4.5 NH per nm²", "note": "2p3/2 of Si in SiH2Cl2, bonded to 2 H and 2 Cl, and to 2 N of the surface; counted from free SiH2Cl2's Si bonded to 2 H and 2 Cl; its sort is unchecked against measurements", "r²SCAN": -3.46, "HSE06": -3.4, "PBEsol": -3.5}, {"member": "amorphous Si₃N₄ with 4.3 NH₂ and 4.3 NH per nm²", "note": "2p3/2 of Si in SiH2Cl2, bonded to 2 H and 2 Cl, and to N of the surface; counted from free SiH2Cl2's Si bonded to 2 H and 2 Cl; its sort is unchecked against measurements", "r²SCAN": -2.94, "HSE06": -2.91, "PBEsol": -2.99}], "agreement": {"margin": 0.1, "all methods": {"on_each_member's_sign": {"agree": 2, "disagree": 0}, "on_each_pair's_order": {"agree": 1, "disagree": 0}}, "HSE06 against r²SCAN": {"on_each_member's_sign": {"agree": 2, "disagree": 0}, "on_each_pair's_order": {"agree": 1, "disagree": 0}, "mean_difference": 0.045, "mean_absolute_difference_as_percent_of_the_mean_size": 1.4, "mean_absolute_difference_in_changes_between_members_as_percent_of_their_mean_size": 5.8}, "PBEsol against r²SCAN": {"on_each_member's_sign": {"agree": 2, "disagree": 0}, "on_each_pair's_order": {"agree": 1, "disagree": 0}, "mean_difference": -0.045, "mean_absolute_difference_as_percent_of_the_mean_size": 1.4, "mean_absolute_difference_in_changes_between_members_as_percent_of_their_mean_size": 1.9}}}, {"quantity": "Cl 2p3/2 binding energy from the clean face's vacuum level, in eV", "methods_and_checks": ["Plane-wave PAW DFT in VASP 6.6.1, as the difference of total energies with and without a core hole, corrected on a surface for the hole's periodic images. Each functional takes the same structure, which r²SCAN+rVV10 in our DFT code relaxed, mostly from a learned potential's proposal. Each element's binding energies are tied to one measured line, so the functionals' agreement on their size shows little, and it's their changes between members that test them. The runs have a frozen core, and on our test molecules r²SCAN's 2p shifts of Al, Si, P and S were on average 6 to 7% larger than all-electron PySCF's, by up to 0.6 eV, and some metals' were off by as large a share or more. A small shift whose initial- and final-state parts nearly cancel can be off by a larger one. A member with unlike atoms of an element gives the sort that its note names. Unless the quantity names an element, that atom can be of another element from one member to the next, as the one that binds comes first. Outside metals each face has its own zero, its vacuum level, so a change of binding energy between faces includes that of their potentials, and spectra wouldn't show it as it stands. Members can differ in their site and coverage, and their own records have the known errors."], "members": [{"member": "β-Si₃N₄(10-10) with 4.5 NH₂ and 4.5 NH per nm²", "note": "2p3/2 of Cl in SiH2Cl2, bonded to Si; its sort is unchecked against measurements", "r²SCAN": 202.2, "HSE06": 202.15, "PBEsol": 202.22}, {"member": "amorphous Si₃N₄ with 4.3 NH₂ and 4.3 NH per nm²", "note": "2p3/2 of Cl in SiH2Cl2, bonded to Si; the mean of 1 at 202.52 and 1 at 203.76 in r²SCAN; its sort is unchecked against measurements", "r²SCAN": 203.14, "HSE06": 203.11, "PBEsol": 203.14}], "agreement": {"margin": 0.1, "all methods": {"on_each_member's_sign": {"agree": 2, "disagree": 0}, "on_each_pair's_order": {"agree": 1, "disagree": 0}}, "HSE06 against r²SCAN": {"on_each_member's_sign": {"agree": 2, "disagree": 0}, "on_each_pair's_order": {"agree": 1, "disagree": 0}, "mean_difference": -0.04, "mean_absolute_difference_as_percent_of_the_mean_size": 0.0, "mean_absolute_difference_in_changes_between_members_as_percent_of_their_mean_size": 2.1}, "PBEsol against r²SCAN": {"on_each_member's_sign": {"agree": 2, "disagree": 0}, "on_each_pair's_order": {"agree": 1, "disagree": 0}, "mean_difference": 0.01, "mean_absolute_difference_as_percent_of_the_mean_size": 0.0, "mean_absolute_difference_in_changes_between_members_as_percent_of_their_mean_size": 2.1}}}, {"quantity": "shift from free SiH2Cl2's Cl bonded to Si, in eV", "methods_and_checks": ["Plane-wave PAW DFT in VASP 6.6.1, as the difference of total energies with and without a core hole, corrected on a surface for the hole's periodic images. Each functional takes the same structure, which r²SCAN+rVV10 in our DFT code relaxed, mostly from a learned potential's proposal. Each element's binding energies are tied to one measured line, so the functionals' agreement on their size shows little, and it's their changes between members that test them. The runs have a frozen core, and on our test molecules r²SCAN's 2p shifts of Al, Si, P and S were on average 6 to 7% larger than all-electron PySCF's, by up to 0.6 eV, and some metals' were off by as large a share or more. A small shift whose initial- and final-state parts nearly cancel can be off by a larger one. A member with unlike atoms of an element gives the sort that its note names. Unless the quantity names an element, that atom can be of another element from one member to the next, as the one that binds comes first. Outside metals each face has its own zero, its vacuum level, so a change of binding energy between faces includes that of their potentials, and spectra wouldn't show it as it stands. Members can differ in their site and coverage, and their own records have the known errors."], "members": [{"member": "β-Si₃N₄(10-10) with 4.5 NH₂ and 4.5 NH per nm²", "note": "2p3/2 of Cl in SiH2Cl2, bonded to Si; counted from free SiH2Cl2's Cl bonded to Si; its sort is unchecked against measurements", "r²SCAN": -4.26, "HSE06": -4.29, "PBEsol": -4.24}, {"member": "amorphous Si₃N₄ with 4.3 NH₂ and 4.3 NH per nm²", "note": "2p3/2 of Cl in SiH2Cl2, bonded to Si; the mean of 1 at -3.93 and 1 at -2.70 in r²SCAN; counted from free SiH2Cl2's Cl bonded to Si; its sort is unchecked against measurements", "r²SCAN": -3.32, "HSE06": -3.33, "PBEsol": -3.31}], "agreement": {"margin": 0.1, "all methods": {"on_each_member's_sign": {"agree": 2, "disagree": 0}, "on_each_pair's_order": {"agree": 1, "disagree": 0}}, "HSE06 against r²SCAN": {"on_each_member's_sign": {"agree": 2, "disagree": 0}, "on_each_pair's_order": {"agree": 1, "disagree": 0}, "mean_difference": -0.02, "mean_absolute_difference_as_percent_of_the_mean_size": 0.5, "mean_absolute_difference_in_changes_between_members_as_percent_of_their_mean_size": 2.1}, "PBEsol against r²SCAN": {"on_each_member's_sign": {"agree": 2, "disagree": 0}, "on_each_pair's_order": {"agree": 1, "disagree": 0}, "mean_difference": 0.015, "mean_absolute_difference_as_percent_of_the_mean_size": 0.4, "mean_absolute_difference_in_changes_between_members_as_percent_of_their_mean_size": 1.1}}}, {"quantity": "shift from the substrate's own line, of a surface atom that the species has changed, in eV", "methods_and_checks": ["Plane-wave PAW DFT in VASP 6.6.1, as the difference of total energies with and without a core hole, corrected on a surface for the hole's periodic images. Each functional takes the same structure, which r²SCAN+rVV10 in our DFT code relaxed, mostly from a learned potential's proposal. Each element's binding energies are tied to one measured line, so the functionals' agreement on their size shows little, and it's their changes between members that test them. The runs have a frozen core, and on our test molecules r²SCAN's 2p shifts of Al, Si, P and S were on average 6 to 7% larger than all-electron PySCF's, by up to 0.6 eV, and some metals' were off by as large a share or more. A small shift whose initial- and final-state parts nearly cancel can be off by a larger one. A member with unlike atoms of an element gives the sort that its note names. Unless the quantity names an element, that atom can be of another element from one member to the next, as the one that binds comes first. Outside metals each face has its own zero, its vacuum level, so a change of binding energy between faces includes that of their potentials, and spectra wouldn't show it as it stands. Members can differ in their site and coverage, and their own records have the known errors."], "members": [{"member": "β-Si₃N₄(10-10) with 4.5 NH₂ and 4.5 NH per nm²", "note": "1s of surface N bonded to 2 H and Si, and to Si of the species; its sort is unchecked against measurements", "r²SCAN": 2.06, "HSE06": 2.04, "PBEsol": 1.91}, {"member": "amorphous Si₃N₄ with 4.3 NH₂ and 4.3 NH per nm²", "note": "1s of surface N bonded to 2 H and Si, and to Si of the species; its sort is unchecked against measurements", "r²SCAN": 2.29, "HSE06": 2.26, "PBEsol": 2.08}], "agreement": {"margin": 0.1, "all methods": {"on_each_member's_sign": {"agree": 2, "disagree": 0}, "on_each_pair's_order": {"agree": 1, "disagree": 0}}, "HSE06 against r²SCAN": {"on_each_member's_sign": {"agree": 2, "disagree": 0}, "on_each_pair's_order": {"agree": 1, "disagree": 0}, "mean_difference": -0.025, "mean_absolute_difference_as_percent_of_the_mean_size": 1.1, "mean_absolute_difference_in_changes_between_members_as_percent_of_their_mean_size": 4.3}, "PBEsol against r²SCAN": {"on_each_member's_sign": {"agree": 2, "disagree": 0}, "on_each_pair's_order": {"agree": 1, "disagree": 0}, "mean_difference": -0.18, "mean_absolute_difference_as_percent_of_the_mean_size": 8.3, "mean_absolute_difference_in_changes_between_members_as_percent_of_their_mean_size": 26.1}}}]}